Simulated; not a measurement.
{"series": "on several surfaces: first SiH₃(NiPr₂) binds at X–H and loses NiPr₂ as HNiPr₂; and in this step the grafted group loses H as H₂ to another X–H", "what_changes": "the surface", "about": "These values are gathered from the members' own records, and the series may have further members that aren't given here. A pair of members is compared in the methods that have both. The methods disagree on it if two put it in opposite orders, each by more than any stated margin, and it's otherwise too close to tell if one is within that margin. Signs are counted likewise. A percentage is null where the mean size is within the margin. Agreement between methods doesn't show that they're right.", "quantities": [{"quantity": "the barrier from the lowest earlier minimum on the surface to the saddle, in eV", "methods_and_checks": [{"for": ["Si(100)-(2×1), with one OH and one H on each dimer, and every OH on the same side of the row", "α-cristobalite SiO₂(101) with 4.9 single silanols per nm²"], "about": "Plane-wave PAW DFT on slabs in VASP 6.6.1, with no zero-point terms. A learned potential proposed the structures, r²SCAN+rVV10 converged them, and any other method is a single point on those. This sort of step missed our check against measurements. Against 4 measured apparent activation energies, of silanes with silica's OH and of water with Al–CH₃, with zero-point terms added, r²SCAN+rVV10 was off by 0.27 eV on average (31% of their mean size), and too low in 2. On the same structures the error was 0.26 eV (30%) in HSE06-D3(BJ), 0.28 eV (33%) in rev-vdW-DF2, 0.48 eV (56%) in RPBE. Of 5 differences over 0.3 eV between those cases, r²SCAN+rVV10 had the right sign in 3, and was off by 0.45 eV (55%) on average. One reference was measured in supercritical CO₂, and one is our slope through two measured rates. No barrier of a metal precursor, or on a nitride, was checked. As a rough test of energies, one molecule's ligand exchanges in r²SCAN+rVV10 released this share of a whole cycle's measured heat, which includes the film's condensation: 72% for Al₂O₃. These checks, and any counts of repeated searches, are from calculations in our DFT code, another code. On our DFT code's structures for 81 cases, VASP's barriers and energies differed from that code's by a mean 0.016 eV in r²SCAN+rVV10 (1.4% of their mean size), by 0.009 eV or less in HSE06-D3(BJ) and RPBE (under 1%), and by 0.031 eV in rev-vdW-DF2 (3%). In the 38 quickest of 64 cases that were repeated whole, r²SCAN+rVV10's values differed by a median 0.013 eV (1%). But three of those searches ended with another path or site, and had values up to fourfold, or 1.5 eV, apart. RPBE has no dispersion term, so can put a state that dispersion binds, as it does a large adsorbed molecule, far too high. The methods' agreement is therefore also counted without it. A value “on a cluster” is a hybrid's on the slab, corrected to the named method on a cluster that is cut from it, and so isn't independent of that hybrid's."}, {"for": ["hydroxylated monoclinic HfO₂(-111), with 2.3 terminal OH and 2.3 bridging OH per nm²", "hydroxylated monoclinic HfO₂(001), with 7.6 bridging OH per nm²"], "about": "Plane-wave PAW DFT on slabs in VASP 6.6.1, with no zero-point terms. A learned potential proposed the structures, r²SCAN+rVV10 converged them, and any other method is a single point on those. This sort of step missed our check against measurements. Against 4 measured apparent activation energies, of silanes with silica's OH and of water with Al–CH₃, with zero-point terms added, r²SCAN+rVV10 was off by 0.27 eV on average (31% of their mean size), and too low in 2. On the same structures the error was 0.26 eV (30%) in HSE06-D3(BJ), 0.28 eV (33%) in rev-vdW-DF2, 0.48 eV (56%) in RPBE. Of 5 differences over 0.3 eV between those cases, r²SCAN+rVV10 had the right sign in 3, and was off by 0.45 eV (55%) on average. One reference was measured in supercritical CO₂, and one is our slope through two measured rates. No barrier of a metal precursor, or on a nitride, was checked. As a rough test of energies, one molecule's ligand exchanges in r²SCAN+rVV10 released this share of a whole cycle's measured heat, which includes the film's condensation: 72% for Al₂O₃. These checks, and any counts of repeated searches, are from calculations in our DFT code, another code. On our DFT code's structures for 81 cases, VASP's barriers and energies differed from that code's by a mean 0.016 eV in r²SCAN+rVV10 (1.4% of their mean size), by 0.009 eV or less in HSE06-D3(BJ) and RPBE (under 1%), and by 0.031 eV in rev-vdW-DF2 (3%). In the 38 quickest of 64 cases that were repeated whole, r²SCAN+rVV10's values differed by a median 0.013 eV (1%). But three of those searches ended with another path or site, and had values up to fourfold, or 1.5 eV, apart. RPBE has no dispersion term, so can put a state that dispersion binds, as it does a large adsorbed molecule, far too high. The methods' agreement is therefore also counted without it."}], "members": [{"member": "Si(100)-(2×1), with one OH and one H on each dimer, and every OH on the same side of the row", "note": "Its own record lists a doubt. Its step draws two distant sites together, and its energies may be far lower at a closer pair.", "r²SCAN+rVV10": 1.6, "CCSD(T) on a cluster": 1.83, "HSE06-D3(BJ)": 1.67, "rev-vdW-DF2": 1.54, "RPBE": 1.74, "ωB97M-V on a cluster": 1.76}, {"member": "hydroxylated monoclinic HfO₂(-111), with 2.3 terminal OH and 2.3 bridging OH per nm²", "note": "Only a later part of the step has a saddle."}, {"member": "hydroxylated monoclinic HfO₂(001), with 7.6 bridging OH per nm²", "note": "Its own record lists a doubt. Its step draws two distant sites together, and its energies may be far lower at a closer pair.", "r²SCAN+rVV10": 0.82, "HSE06-D3(BJ)": 0.85, "rev-vdW-DF2": 0.81, "RPBE": 0.88}, {"member": "α-cristobalite SiO₂(101) with 4.9 single silanols per nm²", "r²SCAN+rVV10": 1.64, "CCSD(T) on a cluster": 1.89, "HSE06-D3(BJ)": 1.73, "rev-vdW-DF2": 1.6, "RPBE": 1.84, "ωB97M-V on a cluster": 1.84}], "agreement": {"margin": 0.03, "all methods but CCSD(T) on a cluster and RPBE and ωB97M-V on a cluster": {"on_each_member's_sign": {"agree": 3, "disagree": 0}, "on_each_pair's_order": {"agree": 3, "disagree": 0}}, "all methods": {"on_each_member's_sign": {"agree": 3, "disagree": 0}, "on_each_pair's_order": {"agree": 3, "disagree": 0}}, "HSE06-D3(BJ) against r²SCAN+rVV10": {"on_each_member's_sign": {"agree": 3, "disagree": 0}, "on_each_pair's_order": {"agree": 3, "disagree": 0}, "mean_difference": 0.0633, "mean_absolute_difference_as_percent_of_the_mean_size": 4.7, "mean_absolute_difference_in_changes_between_members_as_percent_of_their_mean_size": 7.3}, "rev-vdW-DF2 against r²SCAN+rVV10": {"on_each_member's_sign": {"agree": 3, "disagree": 0}, "on_each_pair's_order": {"agree": 3, "disagree": 0}, "mean_difference": -0.0367, "mean_absolute_difference_as_percent_of_the_mean_size": 2.7, "mean_absolute_difference_in_changes_between_members_as_percent_of_their_mean_size": 6.1}, "RPBE against r²SCAN+rVV10": {"on_each_member's_sign": {"agree": 3, "disagree": 0}, "on_each_pair's_order": {"agree": 3, "disagree": 0}, "mean_difference": 0.133, "mean_absolute_difference_as_percent_of_the_mean_size": 9.9, "mean_absolute_difference_in_changes_between_members_as_percent_of_their_mean_size": 17.1}, "CCSD(T) on a cluster against r²SCAN+rVV10": {"on_each_member's_sign": {"agree": 2, "disagree": 0}, "on_each_pair's_order": {"agree": 1, "disagree": 0}, "mean_difference": 0.24, "mean_absolute_difference_as_percent_of_the_mean_size": 14.8, "mean_absolute_difference_in_changes_between_members_as_percent_of_their_mean_size": 50.0}, "ωB97M-V on a cluster against r²SCAN+rVV10": {"on_each_member's_sign": {"agree": 2, "disagree": 0}, "on_each_pair's_order": {"agree": 1, "disagree": 0}, "mean_difference": 0.18, "mean_absolute_difference_as_percent_of_the_mean_size": 11.1, "mean_absolute_difference_in_changes_between_members_as_percent_of_their_mean_size": 100.0}}}, {"quantity": "the largest rise on the whole way from the reactants to the products, any desorption included, in eV", "methods_and_checks": [{"for": ["Si(100)-(2×1), with one OH and one H on each dimer, and every OH on the same side of the row", "α-cristobalite SiO₂(101) with 4.9 single silanols per nm²"], "about": "Plane-wave PAW DFT on slabs in VASP 6.6.1, with no zero-point terms. A learned potential proposed the structures, r²SCAN+rVV10 converged them, and any other method is a single point on those. This sort of step missed our check against measurements. Against 4 measured apparent activation energies, of silanes with silica's OH and of water with Al–CH₃, with zero-point terms added, r²SCAN+rVV10 was off by 0.27 eV on average (31% of their mean size), and too low in 2. On the same structures the error was 0.26 eV (30%) in HSE06-D3(BJ), 0.28 eV (33%) in rev-vdW-DF2, 0.48 eV (56%) in RPBE. Of 5 differences over 0.3 eV between those cases, r²SCAN+rVV10 had the right sign in 3, and was off by 0.45 eV (55%) on average. One reference was measured in supercritical CO₂, and one is our slope through two measured rates. No barrier of a metal precursor, or on a nitride, was checked. As a rough test of energies, one molecule's ligand exchanges in r²SCAN+rVV10 released this share of a whole cycle's measured heat, which includes the film's condensation: 72% for Al₂O₃. These checks, and any counts of repeated searches, are from calculations in our DFT code, another code. On our DFT code's structures for 81 cases, VASP's barriers and energies differed from that code's by a mean 0.016 eV in r²SCAN+rVV10 (1.4% of their mean size), by 0.009 eV or less in HSE06-D3(BJ) and RPBE (under 1%), and by 0.031 eV in rev-vdW-DF2 (3%). In the 38 quickest of 64 cases that were repeated whole, r²SCAN+rVV10's values differed by a median 0.013 eV (1%). But three of those searches ended with another path or site, and had values up to fourfold, or 1.5 eV, apart. RPBE has no dispersion term, so can put a state that dispersion binds, as it does a large adsorbed molecule, far too high. The methods' agreement is therefore also counted without it. A value “on a cluster” is a hybrid's on the slab, corrected to the named method on a cluster that is cut from it, and so isn't independent of that hybrid's."}, {"for": ["hydroxylated monoclinic HfO₂(-111), with 2.3 terminal OH and 2.3 bridging OH per nm²", "hydroxylated monoclinic HfO₂(001), with 7.6 bridging OH per nm²"], "about": "Plane-wave PAW DFT on slabs in VASP 6.6.1, with no zero-point terms. A learned potential proposed the structures, r²SCAN+rVV10 converged them, and any other method is a single point on those. This sort of step missed our check against measurements. Against 4 measured apparent activation energies, of silanes with silica's OH and of water with Al–CH₃, with zero-point terms added, r²SCAN+rVV10 was off by 0.27 eV on average (31% of their mean size), and too low in 2. On the same structures the error was 0.26 eV (30%) in HSE06-D3(BJ), 0.28 eV (33%) in rev-vdW-DF2, 0.48 eV (56%) in RPBE. Of 5 differences over 0.3 eV between those cases, r²SCAN+rVV10 had the right sign in 3, and was off by 0.45 eV (55%) on average. One reference was measured in supercritical CO₂, and one is our slope through two measured rates. No barrier of a metal precursor, or on a nitride, was checked. As a rough test of energies, one molecule's ligand exchanges in r²SCAN+rVV10 released this share of a whole cycle's measured heat, which includes the film's condensation: 72% for Al₂O₃. These checks, and any counts of repeated searches, are from calculations in our DFT code, another code. On our DFT code's structures for 81 cases, VASP's barriers and energies differed from that code's by a mean 0.016 eV in r²SCAN+rVV10 (1.4% of their mean size), by 0.009 eV or less in HSE06-D3(BJ) and RPBE (under 1%), and by 0.031 eV in rev-vdW-DF2 (3%). In the 38 quickest of 64 cases that were repeated whole, r²SCAN+rVV10's values differed by a median 0.013 eV (1%). But three of those searches ended with another path or site, and had values up to fourfold, or 1.5 eV, apart. RPBE has no dispersion term, so can put a state that dispersion binds, as it does a large adsorbed molecule, far too high. The methods' agreement is therefore also counted without it."}], "members": [{"member": "Si(100)-(2×1), with one OH and one H on each dimer, and every OH on the same side of the row", "note": "Its own record lists a doubt. Its step draws two distant sites together, and its energies may be far lower at a closer pair.", "r²SCAN+rVV10": 1.6, "CCSD(T) on a cluster": 1.83, "HSE06-D3(BJ)": 1.67, "rev-vdW-DF2": 1.54, "RPBE": 1.74, "ωB97M-V on a cluster": 1.76}, {"member": "hydroxylated monoclinic HfO₂(-111), with 2.3 terminal OH and 2.3 bridging OH per nm²", "note": "Only a later part of the step has a saddle."}, {"member": "hydroxylated monoclinic HfO₂(001), with 7.6 bridging OH per nm²", "note": "Its own record lists a doubt. Its step draws two distant sites together, and its energies may be far lower at a closer pair.", "r²SCAN+rVV10": 0.82, "HSE06-D3(BJ)": 0.85, "rev-vdW-DF2": 0.81, "RPBE": 0.88}, {"member": "α-cristobalite SiO₂(101) with 4.9 single silanols per nm²", "r²SCAN+rVV10": 1.64, "CCSD(T) on a cluster": 1.89, "HSE06-D3(BJ)": 1.73, "rev-vdW-DF2": 1.6, "RPBE": 1.84, "ωB97M-V on a cluster": 1.84}], "agreement": {"margin": 0.03, "all methods but CCSD(T) on a cluster and RPBE and ωB97M-V on a cluster": {"on_each_member's_sign": {"agree": 3, "disagree": 0}, "on_each_pair's_order": {"agree": 3, "disagree": 0}}, "all methods": {"on_each_member's_sign": {"agree": 3, "disagree": 0}, "on_each_pair's_order": {"agree": 3, "disagree": 0}}, "HSE06-D3(BJ) against r²SCAN+rVV10": {"on_each_member's_sign": {"agree": 3, "disagree": 0}, "on_each_pair's_order": {"agree": 3, "disagree": 0}, "mean_difference": 0.0633, "mean_absolute_difference_as_percent_of_the_mean_size": 4.7, "mean_absolute_difference_in_changes_between_members_as_percent_of_their_mean_size": 7.3}, "rev-vdW-DF2 against r²SCAN+rVV10": {"on_each_member's_sign": {"agree": 3, "disagree": 0}, "on_each_pair's_order": {"agree": 3, "disagree": 0}, "mean_difference": -0.0367, "mean_absolute_difference_as_percent_of_the_mean_size": 2.7, "mean_absolute_difference_in_changes_between_members_as_percent_of_their_mean_size": 6.1}, "RPBE against r²SCAN+rVV10": {"on_each_member's_sign": {"agree": 3, "disagree": 0}, "on_each_pair's_order": {"agree": 3, "disagree": 0}, "mean_difference": 0.133, "mean_absolute_difference_as_percent_of_the_mean_size": 9.9, "mean_absolute_difference_in_changes_between_members_as_percent_of_their_mean_size": 17.1}, "CCSD(T) on a cluster against r²SCAN+rVV10": {"on_each_member's_sign": {"agree": 2, "disagree": 0}, "on_each_pair's_order": {"agree": 1, "disagree": 0}, "mean_difference": 0.24, "mean_absolute_difference_as_percent_of_the_mean_size": 14.8, "mean_absolute_difference_in_changes_between_members_as_percent_of_their_mean_size": 50.0}, "ωB97M-V on a cluster against r²SCAN+rVV10": {"on_each_member's_sign": {"agree": 2, "disagree": 0}, "on_each_pair's_order": {"agree": 1, "disagree": 0}, "mean_difference": 0.18, "mean_absolute_difference_as_percent_of_the_mean_size": 11.1, "mean_absolute_difference_in_changes_between_members_as_percent_of_their_mean_size": 100.0}}}, {"quantity": "the reaction energy, in eV", "methods_and_checks": [{"for": ["Si(100)-(2×1), with one OH and one H on each dimer, and every OH on the same side of the row", "α-cristobalite SiO₂(101) with 4.9 single silanols per nm²"], "about": "Plane-wave PAW DFT on slabs in VASP 6.6.1, with no zero-point terms. A learned potential proposed the structures, r²SCAN+rVV10 converged them, and any other method is a single point on those. This sort of step missed our check against measurements. Against 4 measured apparent activation energies, of silanes with silica's OH and of water with Al–CH₃, with zero-point terms added, r²SCAN+rVV10 was off by 0.27 eV on average (31% of their mean size), and too low in 2. On the same structures the error was 0.26 eV (30%) in HSE06-D3(BJ), 0.28 eV (33%) in rev-vdW-DF2, 0.48 eV (56%) in RPBE. Of 5 differences over 0.3 eV between those cases, r²SCAN+rVV10 had the right sign in 3, and was off by 0.45 eV (55%) on average. One reference was measured in supercritical CO₂, and one is our slope through two measured rates. No barrier of a metal precursor, or on a nitride, was checked. As a rough test of energies, one molecule's ligand exchanges in r²SCAN+rVV10 released this share of a whole cycle's measured heat, which includes the film's condensation: 72% for Al₂O₃. These checks, and any counts of repeated searches, are from calculations in our DFT code, another code. On our DFT code's structures for 81 cases, VASP's barriers and energies differed from that code's by a mean 0.016 eV in r²SCAN+rVV10 (1.4% of their mean size), by 0.009 eV or less in HSE06-D3(BJ) and RPBE (under 1%), and by 0.031 eV in rev-vdW-DF2 (3%). In the 38 quickest of 64 cases that were repeated whole, r²SCAN+rVV10's values differed by a median 0.013 eV (1%). But three of those searches ended with another path or site, and had values up to fourfold, or 1.5 eV, apart. RPBE has no dispersion term, so can put a state that dispersion binds, as it does a large adsorbed molecule, far too high. The methods' agreement is therefore also counted without it. A value “on a cluster” is a hybrid's on the slab, corrected to the named method on a cluster that is cut from it, and so isn't independent of that hybrid's."}, {"for": ["hydroxylated monoclinic HfO₂(-111), with 2.3 terminal OH and 2.3 bridging OH per nm²", "hydroxylated monoclinic HfO₂(001), with 7.6 bridging OH per nm²"], "about": "Plane-wave PAW DFT on slabs in VASP 6.6.1, with no zero-point terms. A learned potential proposed the structures, r²SCAN+rVV10 converged them, and any other method is a single point on those. This sort of step missed our check against measurements. Against 4 measured apparent activation energies, of silanes with silica's OH and of water with Al–CH₃, with zero-point terms added, r²SCAN+rVV10 was off by 0.27 eV on average (31% of their mean size), and too low in 2. On the same structures the error was 0.26 eV (30%) in HSE06-D3(BJ), 0.28 eV (33%) in rev-vdW-DF2, 0.48 eV (56%) in RPBE. Of 5 differences over 0.3 eV between those cases, r²SCAN+rVV10 had the right sign in 3, and was off by 0.45 eV (55%) on average. One reference was measured in supercritical CO₂, and one is our slope through two measured rates. No barrier of a metal precursor, or on a nitride, was checked. As a rough test of energies, one molecule's ligand exchanges in r²SCAN+rVV10 released this share of a whole cycle's measured heat, which includes the film's condensation: 72% for Al₂O₃. These checks, and any counts of repeated searches, are from calculations in our DFT code, another code. On our DFT code's structures for 81 cases, VASP's barriers and energies differed from that code's by a mean 0.016 eV in r²SCAN+rVV10 (1.4% of their mean size), by 0.009 eV or less in HSE06-D3(BJ) and RPBE (under 1%), and by 0.031 eV in rev-vdW-DF2 (3%). In the 38 quickest of 64 cases that were repeated whole, r²SCAN+rVV10's values differed by a median 0.013 eV (1%). But three of those searches ended with another path or site, and had values up to fourfold, or 1.5 eV, apart. RPBE has no dispersion term, so can put a state that dispersion binds, as it does a large adsorbed molecule, far too high. The methods' agreement is therefore also counted without it."}], "members": [{"member": "Si(100)-(2×1), with one OH and one H on each dimer, and every OH on the same side of the row", "note": "Its own record lists a doubt. Its step draws two distant sites together, and its energies may be far lower at a closer pair.", "r²SCAN+rVV10": -0.6, "CCSD(T) on a cluster": -0.61, "HSE06-D3(BJ)": -0.48, "rev-vdW-DF2": -0.6, "RPBE": -0.55, "ωB97M-V on a cluster": -0.57}, {"member": "hydroxylated monoclinic HfO₂(-111), with 2.3 terminal OH and 2.3 bridging OH per nm²", "note": "Its own record lists a doubt.", "r²SCAN+rVV10": -0.39, "HSE06-D3(BJ)": -0.21, "rev-vdW-DF2": -0.55, "RPBE": -0.89}, {"member": "hydroxylated monoclinic HfO₂(001), with 7.6 bridging OH per nm²", "note": "Its own record lists a doubt. Its step draws two distant sites together, and its energies may be far lower at a closer pair.", "r²SCAN+rVV10": -0.68, "HSE06-D3(BJ)": -0.68, "rev-vdW-DF2": -0.63, "RPBE": -0.6}, {"member": "α-cristobalite SiO₂(101) with 4.9 single silanols per nm²", "r²SCAN+rVV10": -0.65, "CCSD(T) on a cluster": -0.66, "HSE06-D3(BJ)": -0.52, "rev-vdW-DF2": -0.65, "RPBE": -0.62, "ωB97M-V on a cluster": -0.61}], "agreement": {"margin": 0.03, "all methods but CCSD(T) on a cluster and RPBE and ωB97M-V on a cluster": {"on_each_member's_sign": {"agree": 4, "disagree": 0}, "on_each_pair's_order": {"agree": 4, "disagree": 0, "too_close_to_tell": 2}}, "all methods": {"on_each_member's_sign": {"agree": 4, "disagree": 0}, "on_each_pair's_order": {"agree": 1, "disagree": 3, "too_close_to_tell": 2}}, "HSE06-D3(BJ) against r²SCAN+rVV10": {"on_each_member's_sign": {"agree": 4, "disagree": 0}, "on_each_pair's_order": {"agree": 5, "disagree": 0, "too_close_to_tell": 1}, "mean_difference": 0.108, "mean_absolute_difference_as_percent_of_the_mean_size": 18.5, "mean_absolute_difference_in_changes_between_members_as_percent_of_their_mean_size": 59.8}, "rev-vdW-DF2 against r²SCAN+rVV10": {"on_each_member's_sign": {"agree": 4, "disagree": 0}, "on_each_pair's_order": {"agree": 4, "disagree": 0, "too_close_to_tell": 2}, "mean_difference": -0.0275, "mean_absolute_difference_as_percent_of_the_mean_size": 9.1, "mean_absolute_difference_in_changes_between_members_as_percent_of_their_mean_size": 68.5}, "RPBE against r²SCAN+rVV10": {"on_each_member's_sign": {"agree": 4, "disagree": 0}, "on_each_pair's_order": {"agree": 2, "disagree": 3, "too_close_to_tell": 1}, "mean_difference": -0.085, "mean_absolute_difference_as_percent_of_the_mean_size": 28.4, "mean_absolute_difference_in_changes_between_members_as_percent_of_their_mean_size": 191.3}, "CCSD(T) on a cluster against r²SCAN+rVV10": {"on_each_member's_sign": {"agree": 2, "disagree": 0}, "on_each_pair's_order": {"agree": 1, "disagree": 0}, "mean_difference": -0.01, "mean_absolute_difference_as_percent_of_the_mean_size": 1.6, "mean_absolute_difference_in_changes_between_members_as_percent_of_their_mean_size": 0.0}, "ωB97M-V on a cluster against r²SCAN+rVV10": {"on_each_member's_sign": {"agree": 2, "disagree": 0}, "on_each_pair's_order": {"agree": 1, "disagree": 0}, "mean_difference": 0.035, "mean_absolute_difference_as_percent_of_the_mean_size": 5.6, "mean_absolute_difference_in_changes_between_members_as_percent_of_their_mean_size": 20.0}}}]}